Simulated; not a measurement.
{"formula": "YMoN3", "space_group": "P2_1/m", "property": "Seebeck coefficient against doping and temperature", "of": {"carriers": "electrons"}, "method": {"name": "Boltzmann equation at a constant relaxation time, on r²SCAN's bands with spin–orbit coupling", "program": "The DFT code and BoltzTraP2 26.3.1", "known_error": "In our only tests with gaps over 1 eV in r²SCAN, on three oxides and TiCoSb, whose gaps reach 2.2 eV, it fell short of all 14 measured coefficients, typically by a third."}, "notes": ["BoltzTraP2 interpolated the bands from 518 k-points that symmetry leaves distinct, and misses further points near the edges by about 1 meV.", "Each mass is that of one parabolic band with as many electrons and the same conductivity or Seebeck coefficient.", "The values without an axis are for grains of all orientations side by side. In so low a symmetry the axes are the conductivity's principal ones, which are found anew at each doping and temperature.", "While one sign of carrier conducts, the coefficient depends on how the relaxation time changes with energy, and not on its length. The second set of values has scattering in proportion to the density of states, which in doped crystals missed measurements by more, nearly always falling short, and sometimes had the wrong sign.", "The highest power factor is sought among the dopings of 10¹⁷ to 10²¹ per cm³ that give the coefficient the carriers' own sign, and leave the Fermi level within 0.5 eV of the gap.", "Doping only moves the Fermi level in the static crystal's bands, which is crude at 10²¹ per cm³. Phonon drag and polarons are left out, and whether the crystal can be so doped or so heated isn't calculated.", "The remaining notes are on the crystal's structure and ground state.", "The gap in r²SCAN is typically 20 to 30% too narrow, by our tests."], "caution": "Some of these results are doubtful; see the notes after them.", "values": {"net_doping_per_cm3": [1e+18, 1e+19, 1e+20, 1e+21], "seebeck_coefficient_microvolt_per_K": {"300 K": [-493, -298, -125, -38], "600 K": [-591, -394, -207, -77], "900 K": [-655, -458, -266, -112]}, "seebeck_coefficient_with_scattering_by_density_of_states_microvolt_per_K": {"300 K": [-434, -241, -78, 17], "600 K": [-524, -327, -140, 0], "900 K": [-579, -381, -188, -28]}, "seebeck_coefficient_by_axis_microvolt_per_K": {"best conducting": {"300 K": [-492, -296, -124, -41], "600 K": [-590, -393, -207, -82], "900 K": [-657, -460, -268, -116]}, "second": {"300 K": [-494, -299, -126, -31], "600 K": [-590, -393, -205, -66], "900 K": [-650, -452, -260, -103]}, "third": {"300 K": [-493, -298, -126, -44], "600 K": [-595, -398, -211, -87], "900 K": [-662, -467, -275, -120]}}, "conductivity_over_relaxation_time_1e18_per_ohm_m_s": {"300 K": [0.028, 0.28, 2.6, 16], "600 K": [0.024, 0.24, 2.2, 14], "900 K": [0.019, 0.19, 1.8, 13]}, "conductivity_over_relaxation_time_by_axis_1e18_per_ohm_m_s": {"best conducting": {"300 K": [0.04, 0.4, 3.7, 22], "600 K": [0.033, 0.33, 3.1, 20], "900 K": [0.027, 0.27, 2.5, 18]}, "second": {"300 K": [0.03, 0.3, 2.8, 17], "600 K": [0.025, 0.25, 2.4, 15], "900 K": [0.02, 0.2, 1.9, 13]}, "third": {"300 K": [0.014, 0.14, 1.3, 8.5], "600 K": [0.012, 0.12, 1.1, 7.9], "900 K": [0.01, 0.1, 0.96, 7.1]}}, "undoped_seebeck_coefficient_microvolt_per_K": {"900 K": 49}, "undoped_seebeck_coefficient_with_scattering_by_density_of_states_microvolt_per_K": {"900 K": -554}, "undoped_seebeck_coefficient_by_axis_microvolt_per_K": {"best conducting": {"900 K": 494}, "second": {"900 K": -238}, "third": {"900 K": -365}}, "undoped_conductivity_over_relaxation_time_1e18_per_ohm_m_s": {"900 K": 0.00078}, "undoped_conductivity_over_relaxation_time_by_axis_1e18_per_ohm_m_s": {"best conducting": {"900 K": 0.001}, "second": {"900 K": 0.00087}, "third": {"900 K": 0.00047}}, "undoped_carriers_of_each_sign_per_cm3": {"900 K": 2.1e+16}, "fermi_level_above_the_conduction_band_bottom_eV": {"300 K": [-0.08, -0.02, 0.06, 0.26], "600 K": [-0.23, -0.11, 0.03, 0.24], "900 K": [-0.41, -0.23, -0.04, 0.21]}, "conductivity_mass_in_electron_masses": {"300 K": [1.0, 1.0, 1.1, 1.8], "600 K": [1.2, 1.2, 1.3, 2.0], "900 K": [1.5, 1.5, 1.6, 2.2]}, "seebeck_mass_in_electron_masses": {"300 K": [0.99, 1.0, 1.0, 1.3], "600 K": [1.1, 1.1, 1.1, 1.3], "900 K": [1.2, 1.2, 1.2, 1.4]}, "highest_power_factor_over_relaxation_time_1e10_W_per_m_K2_s": {"300 K": 4.1, "600 K": 10, "900 K": 17}, "doping_at_that_power_factor_per_cm3": {"300 K": 8e+19, "600 K": 2e+20, "900 K": 5e+20}, "seebeck_coefficient_at_that_power_factor_microvolt_per_K": {"300 K": -140, "600 K": -146, "900 K": -151}, "gap_of_these_bands_eV": 1.52}, "structure": {"cell": {"a": 5.565, "b": 3.661, "c": 8.011, "beta": 109.86}, "sites": [["Y", "2e", 0.2186, 0.25, 0.1839], ["Mo", "2e", 0.1603, 0.25, 0.6749], ["N", "2e", 0.0766, 0.25, 0.8789], ["N", "2e", 0.497, 0.25, 0.7317], ["N", "2e", 0.9938, 0.25, 0.3905]], "relaxed_in": "r²SCAN", "starting_structure": "a calculated one from the Alexandria database"}, "ground_state": {"method": "r²SCAN", "program": "dft", "energy_above_hull_meV_per_atom": 17, "magnetic_order": "none"}, "notes_on_the_results": {"notes": ["The bands have a gap of 1.52 eV, against a gap of 1.52 eV without spin–orbit coupling.", "Within 0.3 eV of their bottom, the conduction bands have minima at Γ (one valley).", "The undoped values hang on the gap, and the coefficient above all on the assumption that electrons and holes have the same relaxation time. At 900 K the two sets disagree even in its sign, so the bands alone don't settle it. At 900 K they hold only for a perfect crystal, since a real one's defects can outnumber so few carriers. At 900 K the coefficient can be tens of μV/K off, since the sums count no state over 18 kT from the Fermi level. At 300 and 600 K the gap is too wide for the sums to give them.", "The remaining notes are on the crystal's structure and ground state.", "The crystal lies 17 meV per atom above another structure of this formula, one from the Materials Project in space group C2/c."]}, "run_times": {"this_property": ["r²SCAN+SOC single point with band energies, 3 runs (10 atoms, 60 k-points): from 15 s (bands at 75 k-points) to 29 s (bands at 221 k-points) on 16 vCPUs, summing to 70 s.", "BoltzTraP2, band interpolation and Boltzmann transport (10 atoms, 9 bands, 518 irreducible k-points): 8 s on 4 vCPUs (AMD EPYC).", "BoltzTraP2, band interpolation and search for valleys (10 atoms, 9 bands, 518 irreducible k-points): 5 s on 4 vCPUs (AMD EPYC).", "Together these used 20 vCPU-minutes."]}}